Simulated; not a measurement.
{"formula": "SbO2", "space_group": "Pna2_1", "property": "second-order optical susceptibility", "method": {"name": "r²SCAN perturbation theory to third order, for the electrons at low frequency with the ions held", "program": "The DFT code, with our own scripts for the figures over directions", "known_error": "In our tests on 17 crystals with gaps over 1.5 eV in r²SCAN, a main entry was typically 15% from the one measured with infrared light and at worst 3 times it, in NaNO₂, and small entries were far rougher."}, "notes": ["The response has local fields but no excitons, and keeps r²SCAN's own gap, which is about 2.6 eV on its k-mesh, though a mesh can miss the band edges.", "d is half of χ⁽²⁾, in Voigt's notation with x, y and z along a, b and c. Symmetry, and Kleinman's at low frequency, gives the entries that aren't listed, and all change sign in the inverted crystal.", "A powder's d is Kurtz and Perry's root mean square over orientations, which ignores phase matching. The largest d is a size, without its sign.", "The values leave out spin–orbit coupling.", "The remaining notes are on the crystal's structure and ground state.", "The gap in r²SCAN is typically 20 to 30% too narrow, by our tests."], "values": {"powder_d_pm_per_V": 1.09, "largest_d_with_pump_and_harmonic_polarised_alike_pm_per_V": 1.94, "light_polarised_for_that_d": "at θ = 52° from z and φ = 0° from x", "d_pm_per_V": {"d31": 1.58, "d33": 0.54, "d32": -0.1}, "refractive_indices_for_light_polarised": {"along a": 2.232, "along b": 2.11, "along c": 2.23}, "miller_ratio_pm_per_V": 0.02}, "measured": ["Measured: refractive index 2 (cervantite, at 589 nm).", "Measured: refractive index 2 (cervantite, at 589 nm, single value listed)."], "structure": {"cell": {"a": 5.458, "b": 4.839, "c": 11.852}, "sites": [["Sb", "4a", 0.0228, 0.0378, 0], ["Sb", "4a", 0.1303, 0.5011, 0.2485], ["O", "4a", 0.0772, 0.8011, 0.8051], ["O", "4a", 0.1502, 0.6658, 0.4064], ["O", "4a", 0.1537, 0.2976, 0.6925], ["O", "4a", 0.1811, 0.34, 0.0942]], "relaxed_in": "r²SCAN", "starting_structure": "a measured one from the Crystallography Open Database"}, "ground_state": {"method": "r²SCAN", "program": "dft", "energy_above_hull_meV_per_atom": 0, "magnetic_order": "none"}, "notes_on_the_results": {"notes": ["Miller's ratio is the powder's d over the cube of the mean linear susceptibility. The run bounds its own numerical error at 0.02 pm/V in an entry of d."]}, "run_times": {"this_property": ["r²SCAN DFPT Raman tensors and χ⁽²⁾ with their ground state (24 atoms, 50 k-points, further k-points of its own for the field's response): 2.4 min on 16 vCPUs (AMD EPYC)."]}}